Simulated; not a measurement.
{"formula": "AcAg5S4", "space_group": "P-1", "property": "relaxed structure and formation energy", "method": {"name": "r²SCAN", "program": "dft", "known_error": "On compounds other than oxides and halides in our tests, it missed measured formation enthalpies by 0.06 eV per atom and volumes by 1.6% on average."}, "notes": ["The values with spin–orbit coupling rest on a further run, with no atom moved. All the others leave it out.", "The hull is built from a list of measured and predicted phases of these elements, in the same method. Most of those were relaxed by a learned potential and then loosely by DFT, which in a few left the potential's cell as it was.", "In our tests the cohesive energies of 22 transition metals missed by 0.4 eV per atom on average, and a compound carries its elements' errors in proportion.", "A label such as Ag1 counts that element's sites, in the structure's order.", "The formation energy is relative to fcc Ag, fcc Ac and orthorhombic S₈.", "Our list of phases has no other structure of this formula, so none was compared.", "Actinium has no stable isotope, so this crystal is radioactive.", "r²SCAN puts Cu's and Ag's filled d levels too high, so such a compound's gap is typically 0.6 to 1.1 eV too narrow, and can close."], "values": {"formation_energy_eV_per_atom": -0.68, "energy_above_hull_meV_per_atom": 66, "cohesive_energy_eV_per_atom": 3.65, "band_gap_eV": 1.15, "gap_is_direct": false, "least_direct_gap_eV": 1.25, "density_g_per_cm3": 6.15, "volume_Å3_per_atom": 24.17, "magnetic_order": "none", "formation_energy_with_spin_orbit_eV_per_atom": -0.676, "band_gap_with_spin_orbit_eV": 1.14, "least_direct_gap_with_spin_orbit_eV": 1.21, "dimensions_of_bonding": 3, "is_polar": false, "nearest_neighbours_Å": {"Ag–S": 2.37, "Ac–S": 2.95}, "neighbours": {"Ag1": "2 S at 2.39 Å (180° apart) and 4 Ag (2 at 3.09 and 2 at 3.12 Å)", "Ag2": "4 S at 2.54 to 2.86 Å and 3 Ag (1 at 2.86, 1 at 2.92 and 1 at 3.25 Å) [AgS₄, with angles of 95 to 126°]", "Ag3": "2 S at 2.37 and 2.40 Å (178° apart) and 3 Ag (1 at 3.09, 1 at 3.12 and 1 at 3.25 Å)", "Ac": "6 S (2 at 2.95, 2 at 2.98 and 2 at 3.00 Å) [AcS₆ octahedron, angles 81 to 99°]", "S1": "3 Ag (1 at 2.39, 1 at 2.40 and 1 at 2.86 Å, the nearest two 80° apart) and 2 Ac at 2.98 and 3.00 Å", "S2": "4 Ag at 2.37 to 2.79 Å and 1 Ac at 2.95 Å"}, "shortest_distances_of_other_pairs_Å": {"Ag–Ac": 3.72}, "lowest_mixture_of_other_formulas": [{"formula": "Ag2S", "space_group": "Cmcm", "share_of_atoms": 0.6, "formation_energy_eV_per_atom": -0.125, "structure_is_from": "the Materials Project"}, {"formula": "AcAgS2", "space_group": "P2_1/c", "share_of_atoms": 0.4, "formation_energy_eV_per_atom": -1.678, "structure_is_from": "Alexandria"}], "energy_above_that_mixture_meV_per_atom": 66}, "structure": {"cell": {"a": 4.546, "b": 7.753, "c": 8.073, "alpha": 116.48, "beta": 104.63, "gamma": 93.24}, "sites": [["Ag", "1a", 0, 0, 0], ["Ag", "2i", 0.1906, 0.4437, 0.8706], ["Ag", "2i", 0.3778, 0.0144, 0.7366], ["Ac", "1h", 0.5, 0.5, 0.5], ["S", "2i", 0.138, 0.7391, 0.75], ["S", "2i", 0.384, 0.7079, 0.2677]], "relaxed_in": "r²SCAN", "before_relaxation": {"source": "a calculated one from the Alexandria database", "space_group": "P-1", "cell": {"a": 4.551, "b": 7.895, "c": 8.143, "alpha": 117.27, "beta": 103.48, "gamma": 94.84}, "sites": [["Ag", "1a", 0, 0, 0], ["Ag", "2i", 0.1887, 0.4577, 0.868], ["Ag", "2i", 0.3826, 0.0114, 0.7264], ["Ac", "1h", 0.5, 0.5, 0.5], ["S", "2i", 0.1415, 0.7414, 0.7486], ["S", "2i", 0.3938, 0.7017, 0.2705]]}}, "notes_on_the_results": {"notes": ["DFT reaches this structure both by itself and after a learned potential has taken the relaxation's first steps. No distortion of lower symmetry was looked for, except any that an order of spins or orbitals brings, so the crystal may be unstable against one.", "Through its 2 S, Ag1 shares corners with 4 Ag (Ag–S–Ag 80 to 104°) and 4 Ac. Through its 4 S, Ag2 shares edges with 2 Ag and 2 Ac, and corners with 7 Ag (Ag–S–Ag 82 to 150°) and 1 Ac. Through its 2 S, Ag3 shares corners with 5 Ag (Ag–S–Ag 80 to 150°) and 3 Ac. Through its 6 S, Ac shares edges with 4 Ag and 2 Ac, and corners with 12 Ag.", "No moments survive from a start with parallel spins.", "The band gap is indirect, from the zone-boundary point k = (0, 0.5, 0) to Γ. The least direct gap lies at Γ. Here k is in the reciprocal axes of the conventional cell."]}, "run_times": {"relaxation_and_ground_state": ["The learned potential PET-MAD, first guess at the structure, which DFT may not use (10 atoms): 16 s on 4 vCPUs (AMD EPYC).", "r²SCAN single point, 3 runs (10 atoms): from 15 s (36 k-points) to 75 s (45 k-points, spin-polarised) on 4 vCPUs (Intel Xeon), summing to 2.6 min.", "r²SCAN single point (10 atoms, 200 k-points): 21 s on 16 vCPUs (Intel Xeon).", "r²SCAN relaxation, 4 runs (10 atoms): from 18 s (96 k-points, 2 steps) to 2.6 min (96 k-points, 19 steps) on 16 vCPUs (Intel Xeon), summing to 4.5 min.", "r²SCAN single point with band energies (10 atoms, 45 k-points, bands at 169 k-points): 28 s on 16 vCPUs (Intel Xeon).", "r²SCAN single point with band energies (10 atoms, 45 k-points, bands at 29 k-points): 41 s on 4 vCPUs (Intel Xeon).", "r²SCAN+SOC single point with band energies (10 atoms, 36 k-points, bands at 12 k-points): 55 s on 16 vCPUs (Intel Xeon).", "Together these used 1.9 vCPU-hours."]}}